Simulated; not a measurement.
{"fragment": "Cu(hfac)(vtms)", "formula": "CuSiC10H13O2F6", "abbreviations": {"vtms": "vinyltrimethylsilane, SiC5H12", "hfac": "hexafluoroacetylacetonate, C5HO2F6"}, "face": "η₂-CuAl(001)", "about": "Part of a network of reactions for the thermal atomic layer deposition of CuAl on itself. The slab was cut from the crystal at rev-vdW-DF2's lattice (a = 12.064, b = 4.085, c = 6.914 Å), and is 11.3 Å thick, with its lowest 70% of atoms held and Al and Cu outermost. That cell is monoclinic, with β = 124.9°. In rev-vdW-DF2 it had the lowest surface energy of 43 endings of 6 low-index faces that aren't polar, each in its smallest cell, at chemical potentials midway between those of the film's equilibria with its two neighbouring solids. In rev-vdW-DF2's tests of this slab with Cl, CO and an adatom, a finer k-mesh than the energies' moved an energy of adsorption by up to 0.02 eV (1.6%), a wider cell (where the site was the same) by 0.01 eV (1.1%), and more held layers by 0.05 eV (3.6%), where the percentages are of those energies' mean size. The film is taken to be this form of the crystal, though it may grow in another, or be amorphous.", "method": "Plane-wave PAW DFT. rev-vdW-DF2 made the structures and vibrations, from starts that learned potentials proposed, and r²SCAN+rVV10, optB88-vdW and RPBE are single points on those structures. optB88-vdW is close kin to rev-vdW-DF2, so their agreement shows little, and RPBE has no dispersion, so it binds large fragments too weakly. A star marks what is adsorbed. Each fragment is alone in its cell on a clean face, where a film that grows is crowded and rough. Energies are electronic, with no zero-point energy unless they say so. The slab is Al72Cu66, with its lowest 96 atoms held, in a cell of 1.48 nm² by 32.5 Å, with a dipole correction. Its k-mesh is 2×2 shifted for structures and 3×3 shifted for energies, which are extrapolated from a Gaussian smearing of 0.2 eV. Each energy had a search for lower electronic states. rev-vdW-DF2's also tested for a magnet, and the other methods have spin only where it found one. Free molecules and solids were relaxed in rev-vdW-DF2 too, in cells and meshes of their own, and each method has one cutoff for them and the slab. Atoms count as bonded within 1.22 times the sum of their covalent radii plus 0.1 Å, and hollows of different stacking aren't told apart. Wavenumbers are with the slab held still, so by the reduced mass the stretch of a bond to one of its atoms is too low, by up to about half where that atom is much the lighter.", "search": "The learned potential PET-MAD relaxed 112 starts, which were made by bringing the free molecule down onto the face, and as that could put its centre on the slab, 72 more that were docked. It then tried 96 changes to the lowest. Another learned potential relaxed 144 more starts. DFT relaxed 3 of the proposed structures.", "known_errors": ["Against 9 binding energies of H, O and small molecules on Ru, Rh and Ir, derived from measurements, the mean absolute error was 0.33 eV (29% of the mean size) in rev-vdW-DF2, 0.49 (43%) in r²SCAN+rVV10, 0.33 (29%) in optB88-vdW and 0.29 (25%) in RPBE. In rev-vdW-DF2, all of them were too strong. RPBE's error is mostly that of NH₃ and two alkanes, which it binds too weakly or not at all. In rev-vdW-DF2, 7 differences between them of over 0.2 eV (0.61 on average) were 25% off, and 100% had the right sign. So rev-vdW-DF2 missed our pass mark (0.2 eV and 25%, with differences under 50% off and 85% right in sign). Trends between faces are barely tested. No measured case had a halogen, a precursor or a large ligand, or was on Mo or a compound.", "In all 26 whole reactions that were checked against tabulated enthalpies (of metal halides, carbonyls and RuO₄), all four methods put the way from the gaseous precursor to the film too far uphill, by a mean 1.6 to 1.9 eV a molecule (47% to 57% of the mean size). Their spread doesn't show this error, and how it's shared among the steps is unknown.", "A random 75 early fragments were searched again, about three times as hard and from another seed. In rev-vdW-DF2 that found a state over 0.1 eV lower (3% of a mean formation energy) in 6 of them, by at most 0.8 eV. The larger ones among them had had about 50 to 65 starts on PET-MAD, where later ones have 112."], "first_starts_that_became_something_else_on_PET-MAD": {"Cu(vtms)* + hfac*": 14, "Cu(CF2C(O)CHC(CF3)O)(vtms)* + F*": 14, "Cu(vtms)* + CF2C(O)CHC(CF3)O* + F*": 6, "Cu(vtms)* + CF2C(O)CHC(CF2)O* + 2 F*": 1}, "adsorption_energy_eV": {"reaction": "Cu(hfac)(vtms)(g) → Cu(hfac)(vtms)*", "rev-vdW-DF2": -3.68, "r²SCAN+rVV10": -3.98, "optB88-vdW": -4.07, "RPBE": -1.26, "range": "2.81 eV, 87% of their mean size (0.39 eV without RPBE)", "signs": "agree"}, "formation_energy_eV": {"reaction": "Cu(solid) + 10 CH4(g) + SiH4(g) + 2 H2O(g) + 6 HF(g) → Cu(hfac)(vtms)* + 20.5 H2(g)", "rev-vdW-DF2": 9.24, "r²SCAN+rVV10": 10.05, "optB88-vdW": 8.48, "RPBE": 13.87, "range": "5.39 eV, 52% of their mean size (1.57 eV without RPBE)", "signs": "agree"}, "desorption": {"about": "Whole, by detailed balance with an ideal gas, assuming that every collision sticks with no barrier, on 15 sites a nm². It may react sooner. The adsorbate's atoms vibrate harmonically on a rigid slab, with imaginary modes and those under 50 cm⁻¹ raised to that, which understates the entropy of what is loosely bound.", "°C": [200, 300, 400], "rev-vdW-DF2_zero_point_change_on_adsorbing_eV": -0.06, "free_energy_of_adsorption_at_10_Pa_eV": {"rev-vdW-DF2": [-2.2, -1.89, -1.58], "r²SCAN+rVV10": [-2.5, -2.19, -1.88], "optB88-vdW": [-2.59, -2.28, -1.97], "RPBE": [0.22, 0.53, 0.84]}, "log10_rate_constant_per_s": {"rev-vdW-DF2": [-19.8, -13.0, -8.3], "r²SCAN+rVV10": [-23.0, -15.7, -10.6], "optB88-vdW": [-24.0, -16.5, -11.2], "RPBE": [6.0, 8.3, 9.8], "range": [30.0, 24.8, 21.0], "range_without_RPBE": [4.2, 3.5, 2.9]}}, "in_rev-vdW-DF2": {"bonded": "Cu to 3 Al and 2 Cu; O to 1 Al (×2); C to 1 Al", "bonds_to_the_slab_Å": {"Cu1–Cu(s)": [2.49, 2.73], "Cu1–Al(s)": [2.61, 2.72, 2.96], "O20–Al(s)": [1.83], "C24–Al(s)": [2.17], "O25–Al(s)": [1.78]}, "own_bonds_Å": {"Cu1–C2": 2.17, "Cu1–C5": 2.22, "C2–C5": 1.37, "C5–Si7": 1.91, "Si7–C8": 1.88, "Si7–C12": 1.88, "Si7–C16": 1.88, "Cu1–O20": 2.14, "O20–C21": 1.37, "C21–C22": 1.35, "C22–C24": 1.48, "C24–O25": 1.41, "C24–C26": 1.53, "C26–F27": 1.36, "C26–F28": 1.37, "C26–F29": 1.36, "C21–C30": 1.51, "C30–F31": 1.37, "C30–F32": 1.35, "C30–F33": 1.37}, "bader_charge_e": -2.17, "bader_charges_e": {"Cu1": 0.25, "C2": -0.1, "C5": -0.71, "Si7": 2.78, "C8": -0.72, "C12": -0.71, "C16": -0.73, "O20": -1.33, "C21": 0.53, "C22": -0.02, "C24": 0.08, "O25": -1.3, "C26": 1.66, "F27": -0.64, "F28": -0.67, "F29": -0.62, "C30": 1.7, "F31": -0.63, "F32": -0.63, "F33": -0.64}, "work_function_eV": {"clean": 4.1, "with_it": 4.27}, "d_band_centre_of_the_bonded_atoms_when_clean_eV": -3.66, "largest_move_of_a_slab_atom_Å": 0.4, "wavenumbers_cm-1": "31 39 42 47 50 59 61 67 72 76 79 95 96 106 135 142 145 155 156 170 173 174 206 208 211 228 239 268 269 301 315 324 348 358 370 399 457 474 500 513 550 557 574 599 615 642 653 672 678 681 690 721 748 753 782 834 840 848 851 870 949 954 967 1000 1010 1018 1036 1061 1098 1137 1164 1214 1236 1239 1244 1245 1322 1359 1389 1395 1399 1406 1411 1418 1513 1617 2903 2916 2946 2980 2985 2985 3010 3016 3017 3025 3026 3097 3097", "poses_and_their_eV_above_it_on_the_structures_mesh": [["Cu to 3 Al and 2 Cu; O to 1 Al (×2); C to 1 Al", 0.0], ["Cu to 1 Al and 1 Cu; O to 1 Al (×2); C to 1 Al", 0.36]], "structure_Å": "Cu1 0.00 0.00 1.55; C2 -0.67 0.10 3.61; H3 -1.55 0.73 3.46; H4 0.15 0.58 4.16; C5 -0.64 -1.23 3.29; H6 -1.57 -1.64 2.87; Si7 0.60 -2.50 3.98; C8 -0.26 -4.16 3.89; H9 -0.50 -4.42 2.84; H10 0.39 -4.96 4.28; H11 -1.19 -4.17 4.47; C12 0.95 -2.00 5.76; H13 0.03 -1.95 6.35; H14 1.62 -2.74 6.23; H15 1.45 -1.02 5.81; C16 2.22 -2.58 3.02; H17 2.68 -1.59 2.88; H18 2.93 -3.23 3.56; H19 2.04 -3.04 2.03; O20 1.92 0.87 1.91; C21 2.19 1.94 2.72; C22 1.54 3.12 2.79; H23 1.96 3.85 3.48; C24 0.31 3.54 2.07; O25 -0.51 2.44 1.71; C26 -0.50 4.44 3.00; F27 0.22 5.53 3.39; F28 -1.64 4.92 2.42; F29 -0.91 3.82 4.14; C30 3.35 1.65 3.64; F31 3.04 0.61 4.48; F32 3.70 2.70 4.42; F33 4.47 1.26 2.97; Cu(s) 0.22 0.22 -1.16; Al(s) -1.13 2.01 0.10; Al(s) 0.11 -2.02 -0.10; Cu(s) -1.89 -0.49 0.00; Al(s) 2.44 0.92 0.16; Al(s) 0.98 4.61 0.31"}, "run_times": ["a search for a fragment's poses with the learned potential PET-MAD (171 atoms): 3,169 s on 16 vCPUs (AMD EPYC).", "relaxations with a learned potential, and not DFT (171 atoms): 47 s on one shared H100.", "rev-vdW-DF2 relaxation of a slab, 4 runs (138 to 171 atoms): 83 to 1,210 s each on 16 vCPUs (AMD EPYC, Intel Xeon).", "rev-vdW-DF2 single point on a slab, with a search for lower electronic states, 2 runs (138 atoms): 90 to 784 s each on 16 vCPUs (AMD EPYC).", "r²SCAN+rVV10 single point on a slab, with a search for lower electronic states, 2 runs (138 to 171 atoms): 339 to 497 s each on 16 vCPUs (AMD EPYC).", "optB88-vdW single point on a slab, with a search for lower electronic states, 2 runs (138 to 171 atoms): 130 to 152 s each on 16 vCPUs (AMD EPYC).", "RPBE single point on a slab, with a search for lower electronic states, 2 runs (138 to 171 atoms): 117 to 142 s each on 16 vCPUs (AMD EPYC).", "a run of the DFT code that needed more memory (171 atoms): 353 s on 16 vCPUs (AMD EPYC).", "rev-vdW-DF2 single point on a slab, with a search for lower electronic states (171 atoms): 349 s on 32 vCPUs (AMD EPYC).", "rev-vdW-DF2 force constants of an adsorbate by finite differences in the DFT code, 6 runs (171 atoms): 1,239 to 5,097 s each on 16 vCPUs (AMD EPYC, Intel Xeon)."]}